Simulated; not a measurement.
{"material": "amorphous SiO₂/largely crystalline HfO₂ with an oxide layer of 50% La and 50% Y", "family": "dipole layers between amorphous silica and largely crystalline hafnia", "design": {"dopant": "Y", "codopant": "La", "share": 50}, "added_cations_1e14_per_cm2": {"La": 3.63, "Y": 3.63}, "method": "Learned potentials made this structure. NEP89 quenched the two films, and PET-MAD relaxed them, and then, with every mass set to 25 u, melted the middle of the stack at 5000 K, held it at 3200 K for 4.5 ps, cooled it to 1400 K in 9 ps and then to 100 K, and relaxed it. r²SCAN at 500 eV (PAW, Γ point, dipole correction) then relaxed it for up to 12 steps, towards 0.12 eV/Å. Atoms tagged 0 stayed where the potentials put them, and those tagged 2 moved as one body. The undoped stacks' and crystalline oxides' values were calculated beforehand in the DFT code, with the same PAW files. A threshold shift is the vacuum step of a blank, which is the same stack with a layer of HfO₂, less this stack's.", "check_against_measurements": "This method missed its check: for six elements, differences between mean shifts were 0.32 V off, where 0.25 was allowed and predicting no change gives 0.44. That supports a large change's direction, and not its size. The other quantities are unchecked. Measured with Y alone, in other stacks: −0.14 V for 0.1 nm of its oxide, and −0.22 V for 0.7 nm (Zheng et al., IEEE Transactions on Electron Devices, 2022).", "limits": "There is no silicon channel, gate metal or fixed charge, and the layer was put at the interface by hand. The potentials have no explicit long-range electrostatics. PET-MAD's energies favour large dipoles more than r²SCAN's do, so it probably exaggerates differences between layers. The slab's free faces can set its gap. The melt's height is fixed by an assumed volume for each oxide, which the added thickness mostly repeats.", "note": "This is one small glass. Its step scatters from glass to glass by 0.6 to 1.2 V, depending on the layer, so only the mean of many is a prediction. A state's shares are as the DFT code divides it among the atoms, and another division would give other shares.", "zero_of_the_shifts": "The blank only adds HfO₂ to HfO₂, which should shift nothing, yet its vacuum step lies 0.26 ± 0.05 V from that of the stack with no layer, for an unknown cause. So the zero of these shifts is unsure by about that much, and those from the blank were mostly more negative than the measured ones.", "threshold_shift_of_all_cells_V": {"mean": -0.47, "standard_error": 0.073, "cells": 127, "mean_from_the_stack_with_no_layer": -0.209}, "r2SCAN": {"vacuum_step_hafnia_less_silica_eV": -0.723, "slab_gap_eV": 4.371, "highest_filled_state_shares": {"O": 0.94, "Si": 0.0, "Hf": 0.03, "La": 0.01, "Y": 0.01}, "lowest_empty_state_shares": {"O": 0.45, "Si": 0.01, "Hf": 0.4, "La": 0.05, "Y": 0.09}, "threshold_shift_V": -0.051, "largest_force_left_eV_per_angstrom": 0.91, "dopants": {"La": {"effective_coordination_number": 5.39, "oxygen_bond_angstrom": 2.397, "share_of_its_oxygens_on_Si": 0.36, "share_of_its_oxygens_on_Hf": 0.68}, "Y": {"effective_coordination_number": 5.95, "oxygen_bond_angstrom": 2.296, "share_of_its_oxygens_on_Si": 0.23, "share_of_its_oxygens_on_Hf": 0.77}}, "Si_O_Si_bridges": 43, "oxygens_on_one_Si": 10, "O_O_bonds": 0}, "structure_from_the_learned_potentials": {"cell_angstrom": [10.5, 10.5, 29.0], "elements": "O O O O O O Si O O O O Si O Si O O O O O O Si Si O O O Si O O Si Si O O Si O O O Si Si O O O Si O Si O Si O O O O O Si Si Si O O Si Si O Si O Si O Si O O O Si O O O Si O O O Hf O O O Hf Hf Hf O O O Hf Hf O O O O O O O O O O O Hf O O Hf O Hf O Hf O O Hf Hf O O Hf O O Hf Hf Hf O O O O O Hf Hf Hf O O O O O O Hf O O O Hf Hf O O Hf Hf O O La O O Y O O O Y O O O La La Y O Y O La O O", "tags": "10001101011011010100010001101011110100110100101110011000110110110010001012112222121121221212222111111221211221212112211222212111121221121112221211111111111111111111", "positions_angstrom": [[0.909, 5.28, 12.45], [0.661, 9.747, 8.056], [6.392, 0.08, 5.791], [7.056, 6.276, 7.681], [10.387, 2.919, 11.46], [6.559, 4.741, 9.714], [3.548, 4.322, 8.303], [8.409, 2.168, 17.795], [1.014, 5.761, 5.433], [0.646, 10.438, 16.34], [3.119, 9.552, 13.023], [2.032, 4.522, 5.732], [5.195, 7.834, 9.798], [7.83, 10.087, 11.812], [0.21, 8.219, 5.938], [8.777, 2.113, 9.384], [8.786, 9.761, 6.781], [3.64, 5.602, 9.304], [6.623, 9.384, 8.206], [3.448, 2.837, 8.95], [7.683, 5.137, 8.612], [5.994, 9.296, 9.695], [4.848, 4.446, 7.334], [6.923, 8.059, 5.856], [3.56, 4.6, 5.08], [10.409, 5.978, 9.426], [4.883, 5.718, 11.528], [0.083, 6.417, 7.845], [1.514, 10.343, 9.317], [8.781, 2.547, 7.806], [7.379, 9.191, 10.563], [3.053, 7.406, 11.218], [2.339, 8.691, 11.908], [1.668, 9.464, 10.653], [0.452, 0.403, 5.678], [2.572, 3.479, 11.814], [10.4, 6.648, 6.235], [6.131, 1.59, 6.359], [0.872, 4.723, 9.879], [9.407, 6.729, 13.254], [1.228, 3.154, 5.283], [1.119, 4.018, 11.371], [7.602, 1.926, 6.918], [0.953, 1.858, 6.244], [0.087, 7.047, 10.675], [5.069, 4.354, 5.727], [8.844, 5.674, 9.601], [5.219, 0.068, 10.274], [6.731, 0.496, 12.584], [2.431, 1.623, 6.854], [10.278, 2.245, 7.298], [8.597, 3.354, 16.645], [9.851, 1.674, 10.55], [3.51, 1.493, 8.046], [5.62, 2.829, 5.407], [5.017, 1.381, 7.512], [7.852, 7.193, 13.121], [6.356, 4.991, 11.334], [8.871, 6.285, 5.748], [4.216, 6.681, 10.382], [0.697, 1.149, 9.808], [7.275, 6.494, 6.09], [7.298, 6.167, 11.998], [0.216, 6.75, 12.285], [2.263, 4.556, 7.344], [8.531, 4.134, 7.674], [9.14, 0.503, 11.449], [10.399, 9.663, 6.611], [6.222, 5.468, 5.335], [3.064, 0.186, 8.855], [1.162, 7.967, 12.839], [7.186, 9.444, 6.67], [8.045, 9.489, 16.135], [4.012, 10.153, 23.907], [7.418, 8.982, 19.51], [9.336, 2.305, 19.689], [9.249, 2.506, 21.906], [7.509, 7.713, 23.862], [7.514, 10.156, 23.91], [5.76, 3.754, 23.49], [5.272, 6.877, 15.741], [7.511, 1.095, 22.385], [7.323, 3.236, 15.661], [7.632, 1.268, 20.242], [4.01, 2.46, 23.857], [1.972, 2.805, 19.663], [4.015, 6.34, 22.384], [9.262, 10.476, 22.096], [9.526, 7.373, 18.053], [4.009, 4.903, 23.915], [0.073, 6.548, 20.254], [2.255, 2.5, 21.905], [0.515, 4.9, 23.92], [9.257, 7.754, 21.904], [5.764, 10.477, 22.093], [7.638, 6.534, 20.234], [0.054, 3.92, 19.877], [2.801, 1.029, 19.094], [5.384, 2.817, 15.926], [0.896, 9.034, 19.89], [5.655, 6.924, 17.76], [5.764, 9.005, 23.482], [5.758, 2.503, 21.902], [4.145, 0.13, 17.701], [7.51, 4.905, 23.919], [9.089, 5.316, 19.459], [2.109, 3.866, 17.939], [0.505, 2.458, 23.86], [9.259, 3.755, 23.494], [5.893, 7.711, 19.661], [5.763, 5.224, 22.1], [3.525, 1.606, 16.495], [7.512, 6.343, 22.39], [4.867, 4.894, 15.759], [3.554, 6.847, 14.684], [2.265, 9.002, 23.482], [0.516, 6.337, 22.387], [9.832, 8.899, 16.628], [6.825, 7.218, 14.426], [2.271, 7.749, 21.898], [7.504, 2.462, 23.862], [4.019, 7.711, 23.855], [9.263, 5.228, 22.107], [1.046, 0.087, 18.534], [4.011, 1.091, 22.382], [2.619, 7.974, 19.488], [4.097, 6.582, 20.23], [3.987, 3.355, 19.982], [0.485, 1.224, 20.362], [0.52, 7.708, 23.854], [9.989, 3.306, 15.84], [2.263, 5.222, 22.097], [9.262, 9.006, 23.487], [5.688, 3.435, 17.904], [7.804, 3.81, 19.914], [0.513, 10.149, 23.913], [9.435, 8.324, 19.844], [5.976, 2.697, 19.734], [5.945, 0.805, 16.451], [2.26, 10.474, 22.094], [0.511, 1.09, 22.387], [2.261, 3.754, 23.49], [0.483, 2.0, 18.169], [5.764, 7.752, 21.898], [4.809, 1.826, 11.774], [8.859, 4.768, 17.513], [8.049, 8.842, 12.921], [3.386, 4.654, 13.774], [4.402, 9.013, 19.308], [9.55, 9.981, 18.456], [2.292, 6.673, 18.083], [2.463, 8.688, 15.094], [0.561, 7.677, 15.642], [4.554, 2.704, 14.065], [6.262, 3.548, 11.968], [4.045, 5.055, 18.299], [6.371, 9.939, 14.671], [7.416, 0.2, 18.092], [4.606, 8.93, 15.962], [1.424, 2.354, 16.214], [1.943, 4.24, 15.195], [0.666, 5.554, 16.629], [5.467, 0.916, 19.004], [2.472, 9.333, 17.728]]}, "structure_after_r2SCAN": {"cell_angstrom": [10.5, 10.5, 29.0], "elements": "O O O O O O Si O O O O Si O Si O O O O O O Si Si O O O Si O O Si Si O O Si O O O Si Si O O O Si O Si O Si O O O O O Si Si Si O O Si Si O Si O Si O Si O O O Si O O O Si O O O Hf O O O Hf Hf Hf O O O Hf Hf O O O O O O O O O O O Hf O O Hf O Hf O Hf O O Hf Hf O O Hf O O Hf Hf Hf O O O O O Hf Hf Hf O O O O O O Hf O O O Hf Hf O O Hf Hf O O La O O Y O O O Y O O O La La Y O Y O La O O", "tags": "10001101011011010100010001101011110100110100101110011000110110110010001012112222121121221212222111111221211221212112211222212111121221121112221211111111111111111111", "positions_angstrom": [[1.071, 5.188, 12.346], [0.661, 9.747, 8.056], [6.392, 0.08, 5.791], [7.056, 6.276, 7.681], [10.377, 2.866, 11.453], [6.573, 4.552, 9.657], [3.548, 4.322, 8.303], [8.569, 1.463, 17.258], [1.014, 5.761, 5.433], [0.71, 9.588, 15.898], [3.354, 9.384, 12.977], [2.032, 4.522, 5.732], [5.45, 7.574, 9.701], [7.973, 9.944, 11.718], [0.21, 8.219, 5.938], [8.767, 2.072, 9.378], [8.786, 9.761, 6.781], [3.624, 5.572, 9.299], [6.623, 9.384, 8.206], [3.448, 2.837, 8.95], [7.683, 5.137, 8.612], [6.091, 9.087, 9.674], [4.848, 4.446, 7.334], [6.923, 8.059, 5.856], [3.56, 4.6, 5.08], [10.418, 5.92, 9.396], [4.905, 5.734, 11.498], [0.083, 6.417, 7.845], [1.512, 10.348, 9.318], [8.781, 2.547, 7.806], [7.546, 9.144, 10.4], [3.136, 7.52, 10.937], [2.467, 8.674, 11.837], [1.7, 9.577, 10.724], [0.452, 0.403, 5.678], [2.587, 3.266, 11.627], [10.4, 6.648, 6.235], [6.131, 1.59, 6.359], [0.834, 4.616, 9.805], [9.517, 6.576, 13.103], [1.228, 3.154, 5.283], [1.152, 3.905, 11.287], [7.602, 1.926, 6.918], [0.953, 1.858, 6.244], [0.2, 6.989, 10.61], [5.069, 4.354, 5.727], [8.841, 5.693, 9.585], [5.141, -0.358, 10.347], [6.831, 0.325, 12.435], [2.431, 1.623, 6.854], [10.278, 2.245, 7.298], [8.861, 2.676, 16.17], [9.872, 1.633, 10.521], [3.51, 1.493, 8.046], [5.62, 2.829, 5.407], [5.017, 1.381, 7.512], [7.95, 6.938, 12.912], [6.28, 4.836, 11.261], [8.871, 6.285, 5.748], [4.293, 6.645, 10.306], [0.722, 1.191, 9.734], [7.275, 6.494, 6.09], [7.42, 5.86, 11.831], [0.371, 6.649, 12.202], [2.263, 4.556, 7.344], [8.531, 4.134, 7.674], [9.27, 0.388, 11.396], [10.399, 9.663, 6.611], [6.222, 5.468, 5.335], [3.064, 0.186, 8.855], [1.314, 7.878, 12.742], [7.186, 9.444, 6.67], [8.026, 8.814, 15.714], [4.142, 9.364, 23.426], [7.511, 8.285, 19.056], [9.486, 1.562, 19.188], [9.379, 1.718, 21.425], [7.639, 6.924, 23.381], [7.644, 9.367, 23.429], [5.89, 2.966, 23.009], [5.425, 6.342, 15.466], [7.641, 0.307, 21.904], [7.602, 2.768, 15.132], [7.785, 0.534, 19.75], [4.14, 1.672, 23.376], [2.123, 2.017, 19.189], [4.145, 5.552, 21.903], [9.392, 9.688, 21.615], [9.575, 6.632, 17.606], [4.139, 4.115, 23.434], [0.23, 5.804, 19.775], [2.385, 1.712, 21.424], [0.645, 4.111, 23.439], [9.387, 6.966, 21.423], [5.894, 9.689, 21.612], [7.781, 5.809, 19.777], [0.214, 3.167, 19.387], [2.91, 0.212, 18.759], [5.791, 2.286, 15.48], [0.959, 8.299, 19.463], [5.805, 6.19, 17.435], [5.894, 8.217, 23.001], [5.888, 1.715, 21.421], [4.242, -0.681, 17.378], [7.64, 4.116, 23.438], [9.24, 4.586, 19.018], [2.365, 3.021, 17.421], [0.635, 1.669, 23.379], [9.389, 2.966, 23.013], [6.011, 7.024, 19.278], [5.893, 4.436, 21.619], [3.34, 0.276, 15.919], [7.642, 5.555, 21.909], [5.126, 4.344, 15.342], [3.673, 6.384, 14.479], [2.395, 8.214, 23.002], [0.646, 5.549, 21.906], [9.813, 8.139, 16.171], [6.889, 6.831, 14.147], [2.401, 6.961, 21.417], [7.634, 1.673, 23.382], [4.149, 6.922, 23.374], [9.393, 4.439, 21.627], [1.142, -0.673, 18.047], [4.141, 0.303, 21.901], [2.678, 7.204, 19.144], [4.206, 5.802, 19.801], [4.14, 2.603, 19.532], [0.583, 0.463, 19.878], [0.65, 6.92, 23.373], [10.21, 2.604, 15.331], [2.393, 4.434, 21.616], [9.392, 8.218, 23.007], [5.804, 2.69, 17.442], [7.943, 3.07, 19.43], [0.643, 9.361, 23.432], [9.52, 7.595, 19.385], [6.127, 1.956, 19.303], [6.106, 0.336, 15.979], [2.39, 9.686, 21.613], [0.641, 0.301, 21.906], [2.391, 2.965, 23.009], [0.655, 1.246, 17.668], [5.894, 6.964, 21.417], [4.697, 1.494, 11.675], [9.086, 4.047, 17.069], [8.068, 8.594, 12.725], [3.676, 4.26, 13.513], [4.451, 8.262, 19.026], [9.64, 9.233, 17.98], [2.391, 5.884, 17.735], [2.487, 8.256, 15.038], [0.699, 6.959, 15.288], [4.552, 2.03, 13.865], [5.914, 3.48, 12.006], [4.186, 4.342, 17.892], [6.149, 9.428, 14.254], [7.535, -0.496, 17.589], [4.809, 8.323, 15.873], [1.662, 1.681, 15.686], [2.176, 3.637, 14.789], [0.867, 4.857, 16.223], [5.619, 0.201, 18.556], [2.561, 8.492, 17.37]]}, "run_times": ["melt and quench of 2 cells with the learned potential PET-MAD, 64 runs (164 atoms): 2,555 to 6,030 s each on 4 vCPUs (AMD EPYC, Intel Xeon).", "r²SCAN relaxation, 128 runs (164 atoms): 91 to 1,056 s each on 16 vCPUs (AMD EPYC, Intel Xeon).", "HSE06 single point, 4 runs (164 atoms): 394 to 1,043 s each on 16 vCPUs (AMD EPYC, Intel Xeon)."]}